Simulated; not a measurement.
{"formula": "Na6NiCl8", "space_group": "Fm-3m", "property": "orbital make-up of the electronic states", "method": {"name": "r²SCAN+U (U = 2.4 eV on Ni), with Löwdin's projections of the states", "program": "our DFT code", "known_error": "In our tests on eleven compounds of Cr to Ni, VASP's U, which acts on other orbitals than our DFT code's, gave the d states 1 to 9 points more of the valence edge, in one made the lowest empty state another band's, and moved the d states' centre up by up to 0.4 eV and the anion's p down by up to 0.6 in the five where those were compared, while another choice of orbitals often changes a share by 10 to 60% of itself."}, "notes": ["Our DFT code projects the states on free atoms' orbitals, made orthogonal by Löwdin's method, and our own script averages over energy, so counts and shares are approximate.", "A shell's centre is the mean energy of the middle 80% of its filled states, over all its element's atoms, and its marks are the means around their 10% and 90% points. Its count includes its share of the bonds, so a formally empty shell has one too.", "Energies are from the valence-band top, and states are counted down to −12 eV, or −17 for Cl 3p. A shell may have gaps between its marks, so its centre is a mean and needn't be a level. Weight in a distant band can pull a mark far out, and the centre too.", "The U lowers the filled states of the shell that it acts on and raises the empty ones, so these figures depend on its size.", "The shares of the highest filled and the lowest empty state are means over any states that are degenerate with them. Those within 0.3 eV can differ, since a flatter band nearby can outweigh that state.", "The rest of the states lies in shells that aren't named, such as most elements' outer s, or in no orbital, as between the atoms. Most metals' empty p shells aren't projected on, so their neighbours' counts and shares take in part of that weight.", "The remaining notes are on the crystal's structure and ground state.", "In our tests on five chlorides and bromides, the gap in r²SCAN with a U was up to 1.5 eV too narrow.", "r²SCAN+U can choose the wrong magnetic order, or give one to a crystal that really has none."], "structure": {"cell": {"a": 11.102}, "sites": [["Na", "24d", 0, 0.25, 0.25], ["Ni", "4a", 0, 0, 0], ["Cl", "8c", 0.25, 0.25, 0.25], ["Cl", "24e", 0.2215, 0, 0]], "relaxed_in": "r²SCAN+U (U = 2.4 eV on Ni)", "starting_structure": "a calculated one, made by putting other elements into a structure from the Materials Project or the Crystallography Open Database and relaxing it with the learned potential PET-OMat"}, "values": {"filled_shells": {"Ni 3d": {"electrons_per_atom": 8.3, "centre_eV": -2.72, "lower_mark_eV": -4.5, "upper_mark_eV": -1.0}, "Cl 3p": {"electrons_per_atom": 5.7, "centre_eV": -1.29, "lower_mark_eV": -2.6, "upper_mark_eV": -0.5}}, "shares_within_0.3_eV_of_the_valence_band_top_percent": {"Cl 3p": 86, "Ni 3d": 13, "the rest": 1}, "shares_within_0.3_eV_of_the_conduction_band_bottom_percent": {"Ni 3d": 83, "Cl 3p": 15, "the rest": 3}, "shares_of_the_highest_filled_state_percent": {"Cl 3p": 87, "Ni 3d": 13, "the rest": 1}, "shares_of_the_lowest_empty_state_percent": {"Ni 3d": 83, "Cl 3p": 13, "the rest": 4}}, "ground_state": {"method": "r²SCAN+U", "program": "our DFT code", "energy_above_hull_meV_per_atom": 6, "magnetic_order": "antiferromagnetic"}, "notes_on_the_results": {"notes": ["The remaining notes are on the crystal's structure and ground state.", "The spins lie 7.9 Å or more apart and hardly couple, so they would be paramagnetic at all but the lowest temperatures."]}, "run_times": {"this_property": ["Our DFT code, r²SCAN+U single point with density of states (30 atoms, 48 k-points, 245-point k-mesh for the density of states, spin-polarised): 1.7 min on 16 vCPUs (Intel Xeon)."]}}